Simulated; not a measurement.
{"formula": "Cu2BeSiSe4", "space_group": "I-42m", "property": "point defect", "of": {"defect": "Al on Be's site"}, "method": {"name": "DD-RSH-CAM supercell at one k-point, with the atoms held where r²SCAN left them after a search in PBEsol, and corrected for its size", "program": "VASP 6.6.1, with our DFT code for the band gap and the permittivities, and pydefect 0.10.1 for the correction", "known_error": "Seventeen donors' levels were 0.19 eV from measured ones on average, but the six deeper than 0.1 eV were 0.4 off and the worst 1.7."}, "notes": ["Charges from +1 to −1 were calculated, in a supercell of 48 atoms whose images lie 10.1 Å apart. There, at one mean-value k-point, away from Γ, VASP relaxed ten defect structures with PBEsol, and then, with r²SCAN, the best at each charge that the defect held. A relaxation stops, often at its first step in the second functional, once it is predicted to gain under 4 meV more in the first or 8 meV in the second, and that gain is counted. One that runs out of steps may have up to 50 meV left. The size correction (after Kumagai and Oba) uses a static permittivity of 9.5 to 10.0 by axis.", "Only the nearest neighbours are listed, so longer bonds may be left out.", "The remaining notes are on the crystal's structure and ground state.", "Another structure of this formula, one from our own calculations in space group I-4, lies 34 meV per atom below the crystal.", "r²SCAN puts Cu's and Ag's filled d levels too high, so such a compound's gap is typically 0.6 to 1.1 eV too narrow, and can close."], "caution": "Some of these results are doubtful; see the notes after them.", "values": {"host_band_gap_eV": 2.11, "stable_charges": [1, -1], "further_charges_may_be_stable": true, "transition_levels": [{"charges": "+1/-1", "above_valence_band_eV": 2.01, "below_conduction_band_eV": 0.09}]}, "structure": {"cell": {"a": 5.312, "c": 11.176}, "sites": [["Cu", "4d", 0, 0.5, 0.25], ["Be", "2a", 0, 0, 0], ["Si", "2b", 0, 0, 0.5], ["Se", "8i", 0.247, 0.247, 0.1187]], "relaxed_in": "r²SCAN", "starting_structure": "a calculated one, made by putting other elements into a structure from the Materials Project or the Crystallography Open Database and relaxing it with the learned potential PET-OMat"}, "ground_state": {"method": "r²SCAN", "program": "our DFT code", "energy_above_hull_meV_per_atom": 37, "magnetic_order": "none"}, "notes_on_the_results": {"notes": ["VASP then ran DD-RSH-CAM on three of the defect's structures and on the perfect cell, with the atoms held. Those are the states that were stable in r²SCAN or might become so, and the hybrid hasn't tested any other charge. The valence-band top is the perfect cell's highest level, moved by r²SCAN's step from its k-point to the true top, and the gap of 2.1 eV is DD-RSH-CAM's by our DFT code. DD-RSH-CAM's share of exact exchange falls from 100% at short range to 13% at long range, which is the inverse of the crystal's electronic permittivity, and is half way between at 0.4 Å. In our tests DD-RSH-CAM gives Cu₂O its measured gap, but makes those of CuCl, CuBr and CuI 0.5 to 0.8 eV too wide.", "As the Fermi level rises through the gap, the defect's charge goes from +1 to −1. (+1/−1) lies 2.01 eV above the valence-band top and 0.09 eV below the conduction-band bottom. It takes more than one electron at once, but there the charge 0 lies 0.04 eV higher by a hydrogen-like estimate, so near that a negative U isn't shown.", "Counting from the valence-band top, the study from r²SCAN's energies, in HSE06's gap of 1.7 eV, has (+1/0) shallow, about 0.053 eV from the conduction-band bottom by a hydrogen-like model.", "At a charge of +1, it has 4 Se at 2.40 Å, where Be had 4 Se at 2.28 Å. At a charge of −1, it has 4 Se at 2.25 to 2.44 Å, where Be had 4 Se at 2.28 Å.", "In DD-RSH-CAM some of the charge is in a band at a charge of 0, so that state is left out.", "At a charge of −1 the extra electrons spread widely from each of the search's usual starting structures that settled in PBEsol, whose conduction band lies too low. So three distorted starting structures were relaxed again at a k-point where that band lies 0.32 eV higher. The lowest structure that kept those electrons localised was relaxed in r²SCAN at the usual k-point, and kept them there too.", "A charge of 0 came out stable in r²SCAN, and here its energy is only an estimate, so the level that skips it may be false.", "The level (+1/−1) lies so near the conduction-band bottom that the charge −1 may not be stable."]}, "run_times": {"this_property": ["Our DFT code, r²SCAN DFPT permittivity and Born charges with their ground state (8 atoms, 147 k-points, 9×9×9 k-mesh for the density and further k-points of its own for the field's response): 42 s on 16 vCPUs (AMD EPYC).", "Our DFT code, RPA@r²SCAN dielectric matrix at one q-point with its ground state (8 atoms, 4 k-points, 658 empty bands, 150 eV screening cutoff): 11 s on 16 vCPUs (AMD EPYC).", "Our DFT code, DD-RSH-CAM single point (8 atoms, 5×5×5 k-mesh): 52 s on 16 vCPUs (AMD EPYC).", "Our DFT code, DD-RSH-CAM's screened stand-in single point with band energies (8 atoms, 5×5×5 k-mesh, bands at 5 k-points): 1.7 min on 16 vCPUs (AMD EPYC).", "Our DFT code, r²SCAN single point (8 atoms, 75 k-points): 9 s on 4 vCPUs (AMD EPYC).", "Our DFT code, HSE06 single point with band energies (8 atoms, 5×5×5 k-mesh, bands at 5 k-points): 1.8 min on 16 vCPUs (AMD EPYC).", "Our DFT code, r²SCAN single point with band energies (8 atoms, 147 k-points, bands at 4 k-points): 9 s on 4 vCPUs (AMD EPYC).", "Our DFT code, r²SCAN DFPT Γ-point phonons, permittivity and Born charges with their ground state (8 atoms, 147 k-points, 9×9×9 k-mesh for the density and further k-points of its own for the field's response): 55 s on 16 vCPUs (AMD EPYC).", "pydefect, finite-size charge corrections, 12 runs: 2 to 3 s each on 4 vCPUs, summing to 25 s.", "Its runs, timed or not, include those on the perfect crystal, and the semilocal search for the defect's structures."]}}